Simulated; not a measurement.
{"formula": "RbNaSnF6", "space_group": "P-31c", "property": "Mössbauer parameters", "of": {"nucleus": "119Sn"}, "method": {"name": "r²SCAN", "program": "dft", "known_error": "In our tests its isomer shifts missed 27 measured ones by 0.12 mm/s on average, and its splittings were typically a quarter off, and too large for tin(II)."}, "notes": ["The parameters are for atoms at rest. Velocities are for the γ ray of 23.87 keV. The splitting has the sign of eQVzz, for the excited level's tabulated quadrupole moment Q of −132 mb (Stone, IAEA, INDC(NDS)-0833, 2021).", "The isomer shift is against CaSnO₃ or SnO₂, from the density at the nucleus by a straight line that is fitted to the measured shifts of 27 sites. How well it ranks similar crystals hasn't been tested.", "Spin–orbit coupling is left out, which can move the gradients at and beside Sn. In our tests it moved some heavy elements' by next to nothing, and Bi's in Bi₂Se₃ by over half.", "The remaining notes are on the crystal's structure and ground state.", "The gap of a halide in r²SCAN is typically 25 to 35% too narrow, by our tests."], "structure": {"cell": {"a": 5.785, "c": 11.666}, "sites": [["Rb", "2b", 0, 0, 0], ["Na", "2c", "1/3", "2/3", 0.25], ["Sn", "2d", "2/3", "1/3", 0.25], ["F", "12i", 0.0415, 0.3954, 0.6544]], "relaxed_in": "r²SCAN", "starting_structure": "a calculated one from the Alexandria database"}, "values": {"sites": {"Sn": {"isomer_shift_mm_per_s": -0.26, "quadrupole_splitting_mm_per_s": -0.14, "Vzz_1e21_V_per_m2": 1.66, "asymmetry": 0, "Vzz_axis": "along c"}}}, "ground_state": {"method": "r²SCAN", "program": "dft", "energy_above_hull_meV_per_atom": 20, "magnetic_order": "none"}, "notes_on_the_results": {"notes": ["By Löwdin's projections, Sn's valence shell holds 0.72 s and 1.22 p electrons, of which the p orbital along the axis of Vzz holds 0.40 electrons, and the two across it 0.41 each on average. These counts move charge from anions to cations, so they compare only between sites with like neighbours, and to about 0.03 electron. In our tests an imbalance of under 0.2 electron followed the gradient poorly. In a few test crystals an s electron was worth about +3.6 mm/s of shift, and a p electron −0.4.", "The remaining notes are on the crystal's structure and ground state.", "Another structure of this formula, a measured one (COD 1534505) in space group Pbcn, lies 19 meV per atom below the crystal."]}, "run_times": {"this_property": ["r²SCAN single point with electric field gradients (18 atoms, 150 k-points): 24 s on 4 vCPUs (Intel Xeon).", "r²SCAN single point (18 atoms, 150 k-points): 44 s on 4 vCPUs (Intel Xeon).", "Together these used 4.5 vCPU-minutes."]}}